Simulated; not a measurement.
{"formula": "NiCoS4", "space_group": "P2_1/c", "property": "magnetic ground state among collinear orders", "method": {"name": "r²SCAN", "program": "dft", "known_error": "On metals of V to Ni other than oxides and halides in our tests, it told rightly whether a magnet has a net moment or is an antiferromagnet in 82 of 96, made strong magnets' net moments 14% too large on average, and gave moments to 13 of 22 that have no magnetic order. Its competing phases and elements may have used one too. Put on one zero, their energies agreed within 0.13 meV per atom in nine of ten, but about one magnetic run in fifty ended in another state."}, "notes": ["The moments are spins alone, and a site's is that within a sphere whose radius is about 0.4 of its atom's shortest bond.", "A label such as S2 counts that element's sites, in the structure's order.", "The polarisation is averaged over about 0.1 eV.", "Without a U, r²SCAN can turn an insulating sulfide or selenide with moments into a metal, as r²SCAN did GaV₄S₈ in our tests, though most such metals had no gap in HSE06 either.", "r²SCAN can give a metal moments that are too large, or that the real one lacks, and can choose the wrong order."], "caution": "Some of these results are doubtful; see the notes after them.", "values": {"magnetic_order": "ferrimagnetic", "kind_of_order_is_decided_in_this_method": true, "net_moment_μB_per_formula_unit": 1.0, "magnetisation_T": 0.13, "site_moments_μB": {"Ni": [1.21, -1.27], "Co": 1.1, "S2": [0.04, -0.04]}, "spin_polarisation_at_fermi_level_percent": 100, "whole_band_gap_of_the_insulating_spin_eV": 0.68, "list_of_orders": [{"order": "the ground state's order (spins opposed in half of the Co–Ni pairs at 3.97 Å, all of the Ni–Ni pairs at 3.98 Å, none of the Co–Co pairs at 3.98 Å and none of the Ni–Ni pairs at 5.59 Å)", "energy_meV_per_magnetic_atom": -22}, {"order": "parallel spins", "energy_meV_per_magnetic_atom": 0}, {"order": "spins opposed in half of the Co–Ni pairs at 3.97 Å, all of the Ni–Ni pairs at 3.98 Å, none of the Co–Co pairs at 3.98 Å and all of the Ni–Ni pairs at 5.59 Å", "energy_meV_per_magnetic_atom": 8.8}, {"order": "Co opposed to Ni (spins opposed in all of the Co–Ni pairs at 3.97 Å, none of the Ni–Ni pairs at 3.98 Å, none of the Co–Co pairs at 3.98 Å and none of the Ni–Ni pairs at 5.59 Å)", "energy_meV_per_magnetic_atom": 24}]}, "structure": {"cell": {"a": 5.561, "b": 5.623, "c": 5.642, "beta": 90.38}, "sites": [["Ni", "2a", 0, 0, 0], ["Co", "2d", 0.5, 0, 0.5], ["S", "4e", 0.1148, 0.103, 0.3972], ["S", "4e", 0.3987, 0.6109, 0.3907]], "relaxed_in": "r²SCAN", "starting_structure": "a calculated one from the Materials Project"}, "ground_state": {"method": "r²SCAN", "program": "dft", "energy_above_hull_meV_per_atom": 7}, "notes_on_the_results": {"notes": ["By their coarse meshes of k-points, the list's energies can be several meV off.", "Spins are opposed in half of the Co–Ni pairs at 3.95 Å and in half at 3.97 Å.", "This is the lowest state found from 25 collinear starts. The list's distances and energies, per Ni or Co atom, are from rougher runs with fewer k-points, on the structure relaxed from parallel spins. With the two compared states relaxed and with the full k-points, this state lies 24 meV per Ni or Co atom below parallel spins. The list leaves out further states, from +9.0 up.", "It is a half-metal, with its gap in the minority spin."]}}